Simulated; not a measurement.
{"formula": "Ba2BiO4", "space_group": "I4/mmm", "property": "phonon-limited electrical resistivity", "method": {"name": "An attempt at harmonic phonons and their coupling to the electrons by linear response in r²SCAN, without spin–orbit coupling", "program": "dft", "known_error": "In our tests, several metals that have been made had an imaginary phonon in PBEsol, and of the 48 that didn't, three had one in r²SCAN."}, "caution": "The crystal's structure or ground state is in some doubt; see the notes after the results.", "structure": {"cell": {"a": 4.36, "c": 13.517}, "sites": [["Ba", "4e", 0, 0, 0.353], ["Bi", "2a", 0, 0, 0], ["O", "4c", 0, 0.5, 0], ["O", "4e", 0, 0, 0.1662]], "relaxed_in": "r²SCAN", "starting_structure": "a calculated one from the Open Quantum Materials Database"}, "values": {"resistivity_300K_microohm_cm": null}, "ground_state": {"method": "r²SCAN", "program": "dft", "energy_above_hull_meV_per_atom": 8, "magnetic_order": "none"}, "notes_on_the_results": {"notes": ["No value is given. In r²SCAN it has an imaginary harmonic phonon, of 5.4i meV at q = (0.33, 0.33, 0) in the reciprocal axes of the cell that is given. The crystal may distort, or be held by its atoms' own motion, or the functional may be wrong. In that phonon, O has 99% of the atoms' mean square displacement. That displacement is 69% in the plane of a and b and 31% along c. Of the mean square motion between O and its nearest neighbours (Bi), 79% is along the bonds and the rest across them. The run stops at the first phonon past about 2.5i meV, so any that it hadn't reached may be more strongly imaginary. Spin–orbit coupling is left out, which may matter with Bi.", "The remaining notes are on the crystal's structure and ground state.", "The crystal lies 8 meV per atom above another structure of this formula, one built by analogy with a form of Sr₂IrO₄, in space group P1.", "By the formula's charges, its Bi has a partly filled s shell, so in the real crystal those ions may split into two valences and open a gap. In our tests BaBiO₃, SrBiO₃ and BiO₂ were metals with one Bi site, but had gaps in lower forms with two."]}, "run_times": {"this_property": ["r²SCAN single point, 2 runs (7 atoms): 3 s (64 k-points) and 28 s (800 k-points) on 4 vCPUs.", "r²SCAN relaxation (7 atoms, 288 k-points, 2 steps): 8 s on 4 vCPUs (Intel Xeon 6975P-C).", "r²SCAN DFPT electron–phonon coupling with its ground state, Boltzmann resistivity and Eliashberg equations, stopped early after an imaginary phonon (7 atoms, 243 k-points, 9-point q-mesh): 32 min on 16 vCPUs (Intel Xeon).", "Together these used 8.6 vCPU-hours."]}}